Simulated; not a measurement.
{"material": "amorphous B₂Si₂O₇ on monolayer MoS₂", "family": "amorphous insulators on monolayer channels", "design": {"channel": "MoS2", "host": "B", "guest": "Si", "share": 0.5, "nitrogen": 0}, "what": "one periodic stack of amorphous B₂Si₂O₇ and monolayer MoS₂, with two interfaces", "formula": "Mo12B24H8O88S24Si24", "method": "A stack is periodic, with one perfect trigonal prismatic sheet of 12 formula units between the two faces of a film of the insulator. The film was melted and quenched alone by the learned potential PET-MAD, with every mass set to 25 u, and four hydrogens on each face, which extra anions balance (two H₂O in an oxide). Restraints kept it within 21 Å, the anions apart, and each hydrogen on an anion near its face. That potential, with D3's dispersion, laid the sheet on the film and set the stack's height. Then r²SCAN+rVV10 relaxed its atoms for up to about eight steps at Γ, and r²SCAN at one other k-point lined up the sheet and the film's middle by the potentials at their atoms. The insulator's edges are medians over 6 cells of the glass alone, which PET-MAD quenched and r²SCAN relaxed. They are from PBE0 with 1/ε∞ of exact exchange, in one snapshot of PET-MAD's zero-point and 300 K vibrations. The sheet is cut from the 2H crystal, as r²SCAN+rVV10 relaxes that. Its edges are the free sheet's in HSE06, each moved as spin–orbit coupling moves r²SCAN's. The code is our DFT code, but for the crystal, the spin–orbit shifts and the glass's ε∞, which are VASP's.", "check_against_measurements": {"summary": "This method failed its check, against 20 barriers for holes by photoemission on MoS₂ and WS₂ of one or more layers. A change of insulator was 1.31 eV off (root mean square), where 0.5 was allowed and predicting no change gives 1.28. The values were 1.0 eV off, and the worst, one each of TiO₂ and ZnO, 2.5 eV. Three changes of channel on silica were 0.95 eV off, against 0.57. Six conduction edges by internal photoemission were from 0.4 eV too low to 1.4 eV too high. These figures are from before hydrogen was tethered to the anions in the melt. The channel's gap, which the barrier for electrons subtracts, is unchecked, as are the density, the permittivity and the bonds.", "properties": {}}, "caveats": ["The barriers rest on the dipoles of the film's faces, which the potential and the assumed amount of hydrogen set, and the standard errors leave that out. The potential feels no long-range field, and nothing keeps a film unpolarised. So a stack's barriers are for the film's middle, between faces whose own can differ by 2 eV. An insulator that is grown on a sheet may meet it quite differently, and its screening of the sheet's gap isn't included.", "A stack has a gap if r²SCAN gives it over 0.3 eV at its one k-point. The others are averaged in, and the mean is unsound if they are the majority.", "By our own rule, a cell is partly crystallised if its cations' strongest Bragg peak is over half a perfect crystal's. Glassy ones have 0.15 to 0.4 of it, and some lie between.", "The hybrid's gaps of these glasses can miss those of real films by about 2 eV either way. Silica's is 9.9 eV against a measured 8.9 (Afanas'ev and Stesmans, 2000).", "The quick quench leaves defects in some films, such as molecules of water, or silicon with under four anions."], "against_photoemission": "This very pair wasn't compared. In the check's SiO₂ on monolayer MoS₂, the insulator's conduction edge over the channel's valence edge is 1.41 eV above one group's measured value. In the check's SiO₂ on multilayer MoS₂, the insulator's conduction edge over the channel's valence edge is 0.97 eV above one group's measured value. This design may miss by another amount.", "this_stack": {"electron_barrier_ev": 2.01, "hole_barrier_ev": 6.325, "r2scan_gap_at_one_k_point_ev": 1.95}, "mean_of_all_stacks": {"electron_barrier_ev": 3.358, "hole_barrier_ev": 4.98, "percent_with_a_gap": 100.0}, "partly_crystallised": false, "strongest_bragg_peak_of_the_cations": 0.189, "closest_pair_across_without_hydrogen": {"atoms": "S–O", "angstrom": 2.86}, "hydrogens_on_no_anion": 0, "oxygens_with_two_or_more_hydrogens": 0, "silicons_with_under_four_anions": 0, "quench_ps": 13.8, "structure_from_learned_potential": {"lattice_angstrom": [[11.0, 0.0, 0.0], [-5.5, 9.526, 0.0], [0.0, 0.0, 26.861]], "sites_fractional": [["Mo", 0.1552, 0.6525, 0.0589], ["S", 0.8218, 0.3188, 0.001], ["S", 0.8214, 0.3192, 0.1166], ["Mo", 0.3218, 0.9849, 0.059], ["S", 0.989, 0.6529, 0.001], ["S", 0.9881, 0.6524, 0.1168], ["Mo", 0.1554, 0.1526, 0.0585], ["S", 0.8218, 0.8188, 0.0013], ["S", 0.8214, 0.819, 0.1173], ["Mo", 0.3213, 0.485, 0.059], ["S", 0.9884, 0.1528, 0.0009], ["S", 0.9892, 0.1526, 0.1164], ["Mo", 0.4873, 0.8185, 0.0589], ["S", 0.1555, 0.4863, 0.001], ["S", 0.1551, 0.4863, 0.117], ["Mo", 0.4878, 0.3188, 0.0586], ["S", 0.1557, 0.9858, 0.0011], ["S", 0.1557, 0.9871, 0.1169], ["Mo", 0.6557, 0.6519, 0.0594], ["S", 0.3213, 0.3191, 0.0007], ["S", 0.3208, 0.3184, 0.1162], ["Mo", 0.8216, 0.9853, 0.0589], ["S", 0.4895, 0.653, 0.002], ["S", 0.4886, 0.652, 0.1171], ["Mo", 0.6547, 0.1517, 0.0588], ["S", 0.3215, 0.8186, 0.0012], ["S", 0.3213, 0.8184, 0.1167], ["Mo", 0.8215, 0.4858, 0.0587], ["S", 0.4885, 0.1518, 0.0008], ["S", 0.4885, 0.1529, 0.1168], ["Mo", 0.9886, 0.8193, 0.0592], ["S", 0.6549, 0.4859, 0.0008], ["S", 0.6546, 0.4847, 0.1166], ["Mo", 0.9888, 0.3194, 0.0589], ["S", 0.6546, 0.9851, 0.0011], ["S", 0.6536, 0.9843, 0.1164], ["B", 0.9238, 0.8998, 0.6833], ["Si", 0.8718, 0.1283, 0.6807], ["B", 0.3008, 0.9053, 0.271], ["O", 0.287, 0.6325, 0.5487], ["B", 0.1003, 0.148, 0.2439], ["Si", 0.9856, 0.4294, 0.3003], ["Si", 0.3065, 0.0477, 0.7063], ["O", 0.716, 0.6594, 0.2941], ["O", 0.9407, 0.8125, 0.6448], ["O", 0.1459, 0.3053, 0.4505], ["O", 0.9474, 0.0017, 0.8112], ["O", 0.966, 0.8294, 0.3315], ["Si", 0.6453, 0.5603, 0.527], ["B", 0.3773, 0.8557, 0.7312], ["Si", 0.0202, 0.3898, 0.7381], ["O", 0.3635, 0.5765, 0.3553], ["O", 0.0681, 0.6927, 0.6536], ["O", 0.0897, 0.2383, 0.8292], ["O", 0.506, 0.3944, 0.3985], ["Si", 0.1813, 0.0761, 0.4774], ["O", 0.3459, 0.855, 0.2333], ["B", 0.9082, 0.2082, 0.238], ["O", 0.2402, 0.7477, 0.7292], ["O", 0.1124, 0.753, 0.8471], ["O", 0.661, 0.0408, 0.8016], ["O", 0.1767, 0.9007, 0.2661], ["O", 0.2709, 0.3001, 0.602], ["O", 0.3404, 0.8218, 0.8781], ["O", 0.4402, 0.3004, 0.8702], ["O", 0.5958, 0.5519, 0.8362], ["O", 0.8973, 0.1737, 0.4531], ["B", 0.4073, 0.6018, 0.4035], ["B", 0.023, 0.1797, 0.4546], ["O", 0.9317, 0.8558, 0.7291], ["O", 0.0317, 0.0605, 0.4605], ["B", 0.0734, 0.8157, 0.6566], ["O", 0.6336, 0.2417, 0.793], ["O", 0.751, 0.8404, 0.367], ["O", 0.1004, 0.4814, 0.4807], ["Si", 0.952, 0.2823, 0.5767], ["Si", 0.7683, 0.1184, 0.4919], ["O", 0.3865, 0.5088, 0.8967], ["O", 0.0941, 0.6956, 0.5235], ["O", 0.2551, 0.3028, 0.3609], ["O", 0.5108, 0.4301, 0.5527], ["Si", 0.855, 0.8588, 0.7815], ["B", 0.2556, 0.8469, 0.8498], ["O", 0.7802, 0.6219, 0.5664], ["O", 0.8179, 0.2196, 0.5401], ["O", 0.2223, 0.1577, 0.5311], ["O", 0.0576, 0.5801, 0.2732], ["O", 0.1783, 0.9434, 0.6692], ["B", 0.6273, 0.1353, 0.821], ["Si", 0.021, 0.8728, 0.2741], ["O", 0.0282, 0.4535, 0.5746], ["O", 0.7136, 0.8528, 0.7632], ["O", 0.7189, 0.9596, 0.5084], ["O", 0.131, 0.4371, 0.7835], ["O", 0.6787, 0.6113, 0.2073], ["O", 0.4333, 0.5695, 0.6134], ["B", 0.2388, 0.0342, 0.8053], ["O", 0.3253, 0.4137, 0.8089], ["O", 0.1071, 0.4057, 0.3236], ["O", 0.7257, 0.3671, 0.4113], ["Si", 0.6685, 0.4754, 0.417], ["O", 0.1013, 0.4911, 0.6908], ["O", 0.3175, 0.5425, 0.4428], ["O", 0.3322, 0.4347, 0.2735], ["O", 0.6391, 0.3278, 0.7011], ["O", 0.3662, 0.155, 0.3419], ["O", 0.2407, 0.2044, 0.238], ["O", 0.0573, 0.2259, 0.5583], ["O", 0.2344, 0.0651, 0.7563], ["O", 0.6046, 0.9217, 0.3969], ["O", 0.4588, 0.3855, 0.2123], ["O", 0.0159, 0.0128, 0.2588], ["Si", 0.1252, 0.5679, 0.5317], ["Si", 0.3577, 0.2541, 0.3854], ["O", 0.5835, 0.1171, 0.8691], ["O", 0.6135, 0.6881, 0.5194], ["O", 0.9082, 0.5154, 0.8694], ["O", 0.8796, 0.3975, 0.7482], ["B", 0.1829, 0.2271, 0.5632], ["O", 0.5349, 0.8251, 0.5811], ["Si", 0.4331, 0.4247, 0.6045], ["Si", 0.2637, 0.429, 0.3267], ["B", 0.0105, 0.6296, 0.8599], ["O", 0.3055, 0.9642, 0.8202], ["Si", 0.6442, 0.9491, 0.753], ["O", 0.8855, 0.4251, 0.3455], ["O", 0.9128, 0.7445, 0.2386], ["B", 0.7638, 0.669, 0.2447], ["O", 0.3939, 0.1953, 0.6793], ["B", 0.6347, 0.8173, 0.3918], ["O", 0.3139, 0.7106, 0.642], ["O", 0.7996, 0.0956, 0.2151], ["B", 0.0979, 0.8212, 0.5202], ["O", 0.2977, 0.1616, 0.4359], ["Si", 0.6095, 0.0678, 0.4042], ["O", 0.9143, 0.0087, 0.6678], ["O", 0.5314, 0.4192, 0.6485], ["Si", 0.182, 0.6548, 0.6788], ["Si", 0.8793, 0.7817, 0.5838], ["B", 0.7823, 0.3263, 0.3741], ["Si", 0.4376, 0.4421, 0.8536], ["Si", 0.7993, 0.7333, 0.3446], ["O", 0.8848, 0.3031, 0.2624], ["O", 0.0416, 0.2304, 0.2348], ["Si", 0.3911, 0.683, 0.5958], ["O", 0.9788, 0.2309, 0.7227], ["B", 0.0729, 0.1083, 0.8266], ["O", 0.8905, 0.2189, 0.6316], ["O", 0.7147, 0.0461, 0.7036], ["B", 0.4, 0.0527, 0.3483], ["Si", 0.7202, 0.367, 0.7543], ["Si", 0.6616, 0.8351, 0.5473], ["O", 0.7677, 0.6164, 0.3869], ["O", 0.4581, 0.0488, 0.3927], ["O", 0.5452, 0.6906, 0.4138], ["O", 0.1663, 0.9205, 0.4848], ["O", 0.4109, 0.9888, 0.7181], ["O", 0.4811, 0.8313, 0.7443], ["O", 0.7299, 0.1852, 0.3676], ["O", 0.7227, 0.5064, 0.7736], ["O", 0.8232, 0.7243, 0.8138], ["B", 0.1862, 0.4433, 0.4563], ["B", 0.7119, 0.5885, 0.8089], ["B", 0.3466, 0.3447, 0.2409], ["O", 0.7942, 0.8641, 0.5832], ["O", 0.1776, 0.0788, 0.8395], ["O", 0.0281, 0.8531, 0.5566], ["B", 0.5237, 0.3143, 0.6773], ["O", 0.6403, 0.1152, 0.4625], ["O", 0.3845, 0.9592, 0.3124], ["O", 0.6808, 0.5128, 0.476], ["B", 0.1847, 0.3646, 0.808], ["H", 0.0009, 0.6109, 0.2558], ["H", 0.5471, 0.4873, 0.2138], ["H", 0.4265, 0.8477, 0.2424], ["H", 0.7133, 0.0966, 0.2193], ["H", 0.4457, 0.5572, 0.9247], ["H", 0.4348, 0.9027, 0.8792], ["H", 0.3481, 0.2211, 0.8766], ["H", 0.5589, 0.1871, 0.8786]]}, "structure_after_r2scan": {"lattice_angstrom": [[11.0, 0.0, 0.0], [-5.5, 9.526, 0.0], [0.0, 0.0, 26.861]], "sites_fractional": [["Mo", 0.1144, 0.5835, 0.0591], ["S", 0.7817, 0.2506, 0.0007], ["S", 0.7814, 0.251, 0.1168], ["Mo", 0.2814, 0.9168, 0.0589], ["S", 0.9485, 0.5845, 0.0008], ["S", 0.9472, 0.5833, 0.1175], ["Mo", 0.1145, 0.0833, 0.0586], ["S", 0.7817, 0.7501, 0.0012], ["S", 0.7817, 0.7504, 0.1178], ["Mo", 0.2809, 0.4166, 0.0591], ["S", 0.9474, 0.0831, 0.0006], ["S", 0.9488, 0.0833, 0.117], ["Mo", 0.4477, 0.7506, 0.0591], ["S", 0.1147, 0.4172, 0.0008], ["S", 0.1145, 0.4167, 0.1174], ["Mo", 0.4487, 0.2509, 0.0583], ["S", 0.1145, 0.9163, 0.0007], ["S", 0.1155, 0.9177, 0.1173], ["Mo", 0.616, 0.5834, 0.0595], ["S", 0.2808, 0.2505, 0.0005], ["S", 0.2817, 0.2498, 0.1166], ["Mo", 0.7814, 0.9167, 0.0591], ["S", 0.4491, 0.5835, 0.0019], ["S", 0.4482, 0.5833, 0.1174], ["Mo", 0.6148, 0.084, 0.0587], ["S", 0.2806, 0.7494, 0.001], ["S", 0.2809, 0.75, 0.1171], ["Mo", 0.7813, 0.4174, 0.0587], ["S", 0.4482, 0.0837, 0.0005], ["S", 0.4482, 0.0847, 0.1169], ["Mo", 0.9482, 0.7505, 0.0594], ["S", 0.6158, 0.4182, 0.0004], ["S", 0.6145, 0.4155, 0.1168], ["Mo", 0.9482, 0.2501, 0.0589], ["S", 0.6147, 0.917, 0.0009], ["S", 0.6143, 0.9172, 0.1171], ["B", 0.921, 0.9125, 0.685], ["Si", 0.8774, 0.1463, 0.6794], ["B", 0.315, 0.9389, 0.2675], ["O", 0.3009, 0.6392, 0.5493], ["B", 0.0937, 0.135, 0.2421], ["Si", 0.0066, 0.4492, 0.2926], ["Si", 0.2978, 0.0669, 0.7152], ["O", 0.7226, 0.6376, 0.2938], ["O", 0.943, 0.8276, 0.6464], ["O", 0.1617, 0.3216, 0.4553], ["O", 0.9457, 0.0071, 0.817], ["O", 0.9596, 0.838, 0.3315], ["Si", 0.656, 0.5769, 0.5268], ["B", 0.3813, 0.8812, 0.7334], ["Si", 0.032, 0.405, 0.7357], ["O", 0.3818, 0.5891, 0.3482], ["O", 0.0803, 0.7169, 0.6536], ["O", 0.0831, 0.2463, 0.8311], ["O", 0.5172, 0.4076, 0.3997], ["Si", 0.1987, 0.0933, 0.4788], ["O", 0.3421, 0.8905, 0.2249], ["B", 0.9101, 0.2079, 0.2392], ["O", 0.2476, 0.7694, 0.7286], ["O", 0.1489, 0.7624, 0.879], ["O", 0.6666, 0.0782, 0.8006], ["O", 0.1836, 0.9104, 0.2783], ["O", 0.2798, 0.3224, 0.602], ["O", 0.3912, 0.888, 0.8915], ["O", 0.4374, 0.3297, 0.8841], ["O", 0.5869, 0.5121, 0.8199], ["O", 0.9135, 0.1863, 0.4517], ["B", 0.4128, 0.6246, 0.3968], ["B", 0.0398, 0.1948, 0.4563], ["O", 0.9266, 0.87, 0.731], ["O", 0.0477, 0.0751, 0.4625], ["B", 0.0774, 0.8352, 0.6597], ["O", 0.6608, 0.2922, 0.799], ["O", 0.728, 0.8409, 0.3503], ["O", 0.1139, 0.5006, 0.48], ["Si", 0.9617, 0.2963, 0.575], ["Si", 0.7807, 0.1376, 0.4881], ["O", 0.4322, 0.5767, 0.8827], ["O", 0.1148, 0.7147, 0.5266], ["O", 0.2614, 0.3211, 0.3655], ["O", 0.5206, 0.4515, 0.5539], ["Si", 0.8491, 0.875, 0.7835], ["B", 0.2804, 0.875, 0.8671], ["O", 0.7897, 0.6407, 0.5669], ["O", 0.8305, 0.2358, 0.5373], ["O", 0.2388, 0.1771, 0.5322], ["O", 0.0866, 0.591, 0.2607], ["O", 0.1744, 0.9624, 0.676], ["B", 0.6442, 0.1768, 0.8233], ["Si", 0.0226, 0.8691, 0.2747], ["O", 0.0402, 0.4675, 0.5739], ["O", 0.7207, 0.8889, 0.763], ["O", 0.7186, 0.9764, 0.5053], ["O", 0.1335, 0.4452, 0.7834], ["O", 0.7063, 0.5466, 0.2118], ["O", 0.4488, 0.59, 0.6175], ["B", 0.2298, 0.0397, 0.8158], ["O", 0.3207, 0.4116, 0.8098], ["O", 0.122, 0.4208, 0.3194], ["O", 0.7584, 0.4108, 0.4055], ["Si", 0.68, 0.4972, 0.4169], ["O", 0.118, 0.5137, 0.6904], ["O", 0.3187, 0.5578, 0.4348], ["O", 0.3414, 0.4198, 0.2733], ["O", 0.6307, 0.3277, 0.7043], ["O", 0.3708, 0.1788, 0.339], ["O", 0.2339, 0.1869, 0.2394], ["O", 0.0661, 0.2376, 0.5581], ["O", 0.2242, 0.0716, 0.7663], ["O", 0.6396, 0.9681, 0.3893], ["O", 0.4644, 0.3454, 0.2186], ["O", 0.0055, 0.9961, 0.2519], ["Si", 0.1403, 0.5827, 0.5317], ["Si", 0.3669, 0.2707, 0.3858], ["O", 0.5994, 0.1524, 0.8714], ["O", 0.6262, 0.7055, 0.5171], ["O", 0.9281, 0.5547, 0.8459], ["O", 0.8854, 0.4033, 0.7407], ["B", 0.1945, 0.2448, 0.5632], ["O", 0.548, 0.8402, 0.5804], ["Si", 0.443, 0.4429, 0.6059], ["Si", 0.2745, 0.4356, 0.3238], ["B", 0.0355, 0.6555, 0.862], ["O", 0.2907, 0.9636, 0.8287], ["Si", 0.6506, 0.9834, 0.7533], ["O", 0.915, 0.4683, 0.3372], ["O", 0.9289, 0.7281, 0.2422], ["B", 0.7803, 0.6324, 0.2468], ["O", 0.3815, 0.2183, 0.69], ["B", 0.6361, 0.8451, 0.3821], ["O", 0.3246, 0.733, 0.6405], ["O", 0.7951, 0.092, 0.2208], ["B", 0.1159, 0.8387, 0.5234], ["O", 0.3119, 0.1747, 0.4361], ["Si", 0.6444, 0.1128, 0.3973], ["O", 0.9079, 0.0178, 0.6678], ["O", 0.5344, 0.4252, 0.6495], ["Si", 0.194, 0.6772, 0.6782], ["Si", 0.8905, 0.8003, 0.584], ["B", 0.8167, 0.3724, 0.3679], ["Si", 0.4447, 0.4583, 0.8518], ["Si", 0.7924, 0.7383, 0.3408], ["O", 0.8967, 0.314, 0.2601], ["O", 0.0411, 0.2234, 0.236], ["Si", 0.4046, 0.6996, 0.5965], ["O", 0.996, 0.2485, 0.7185], ["B", 0.0691, 0.1167, 0.833], ["O", 0.8956, 0.2332, 0.6294], ["O", 0.7222, 0.0783, 0.7034], ["B", 0.4285, 0.0945, 0.34], ["Si", 0.7358, 0.392, 0.7518], ["Si", 0.6727, 0.8535, 0.5443], ["O", 0.7622, 0.6492, 0.3921], ["O", 0.4983, 0.1014, 0.383], ["O", 0.5397, 0.733, 0.4102], ["O", 0.1856, 0.9392, 0.4886], ["O", 0.4087, 0.0146, 0.7248], ["O", 0.489, 0.8614, 0.7443], ["O", 0.7718, 0.232, 0.3639], ["O", 0.761, 0.5477, 0.7616], ["O", 0.7959, 0.7334, 0.8139], ["B", 0.1973, 0.4599, 0.4546], ["B", 0.7141, 0.5951, 0.8001], ["B", 0.3501, 0.3207, 0.2433], ["O", 0.8105, 0.8873, 0.5786], ["O", 0.171, 0.0878, 0.8492], ["O", 0.0426, 0.8671, 0.5596], ["B", 0.5176, 0.3237, 0.6822], ["O", 0.6643, 0.15, 0.4568], ["O", 0.4215, 0.0107, 0.3019], ["O", 0.6897, 0.5214, 0.4773], ["B", 0.1823, 0.3693, 0.8092], ["H", 0.0333, 0.6312, 0.2463], ["H", 0.562, 0.4375, 0.2201], ["H", 0.434, 0.9, 0.2236], ["H", 0.7146, 0.1046, 0.2225], ["H", 0.4535, 0.5922, 0.9179], ["H", 0.477, 0.9781, 0.8861], ["H", 0.367, 0.2862, 0.91], ["H", 0.5818, 0.2234, 0.8853]]}, "definitions": "The barrier for holes is the channel's valence edge less the insulator's, and that for electrons is the insulator's conduction edge less the channel's. By our own rule, the glass's valence edge passes over one filled level for every 20 anions, which in oxides usually puts it 0.2 to 0.7 eV under the highest, and with nitrogen can put it further. Its conduction edge passes over up to as many empty levels that are spread over fewer than ten atoms.", "run_times": ["r²SCAN and HSE06 on the channel in our DFT code, 2 runs (3 to 12 atoms): 8 to 30 s each on 16 vCPUs (AMD EPYC, Intel Xeon).", "melt, quench and vibrations of the glass with PET-MAD, 6 runs (121 atoms): 1,122 to 1,188 s each on 4 vCPUs (Intel Xeon).", "r²SCAN relaxation of the glass in our DFT code, 6 runs (121 atoms): 136 to 361 s each on 16 vCPUs (AMD EPYC, Intel Xeon).", "levels of the glass in our DFT code, once with HSE06 and twice with dielectric-dependent PBE0, 6 runs (121 atoms): 180 to 384 s each on 16 vCPUs (AMD EPYC, Intel Xeon).", "melt and quench of the film with PET-MAD, 16 runs (144 atoms): 897 to 1,609 s each on 4 vCPUs (AMD EPYC, Intel Xeon).", "relaxation of the sheet on the film with PET-MAD and D3, 16 runs (180 atoms): 294 to 1,223 s each on 4 vCPUs (AMD EPYC, Intel Xeon).", "r²SCAN+rVV10 relaxation of the stack in our DFT code, 16 runs (180 atoms): 64 to 187 s each on 16 vCPUs (AMD EPYC, Intel Xeon)."]}